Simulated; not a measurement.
{"material": "4 layers of MoSe₂, stacked as AbA CaC AcA CbC", "series": ["4 layers of MoSe₂: the stacking changes"], "method": "Plane-wave PAW DFT in VASP, with static nuclei and a dipole correction, for a free-standing stack. It's relaxed in r²SCAN+rVV10 at 380 eV and 12×12 k-points, and again in each of rev-vdW-DF2, optB86b-vdW and LDA, on that method's own lattice. The lattice is the lone layer's. HSE06-D3(BJ) gives single points on the r²SCAN+rVV10 structures, at 350 eV and 6×6 k-points. Levels are generalised Kohn–Sham ones, on the mesh and the lines of symmetry, or for HSE06 on its mesh and at the main method's edges and valleys. Spin–orbit coupling is left out unless it's named, and starts with spin were tried in r²SCAN+rVV10. Each layer's type of structure is assumed, and it may never have been made in that form. The stacking is chosen, and keeps its threefold symmetry. It needn't be the lowest. The FFT grids are set by hand, so that compared runs share them, and VASP warns wherever one is under its accurate size.", "definitions": "A stacking's letters are its planes' sites from the bottom, with capitals for the anions and a space between layers. Two layers are parallel if the sites run the same way from the first plane of each to its second. The binding energy is against the layers alone on the same lattice, per area of one interface, and a spacing is between the facing planes of atoms. The potential's step is the electrostatic potential in the vacuum above less that below, and so is positive where the dipole points up. An electron's vacuum level is that much higher below than above. The polarisation is the dipole per area, which is ε₀ times the step. The moved electrons are those that cross the middle of a gap as the layers are put together.", "known_errors": ["Against measurements, r²SCAN+rVV10's mean absolute error, as a share of their mean, is 16% for the steps of BN's and four dichalcogenides' parallel stacks of 2 to 6 layers (chiefly Wang et al., arXiv:2108.07659, and Cao et al., arXiv:2407.20303; 14 values, mostly too low; 18% in changes between like cases, with 13 of 16 the right way; mark met); 0.3% for hexagonal layers' lattice constants, against their bulk crystals' (11 values, mostly too high; 2.2% in changes between like cases, with 53 of 53 the right way; mark met); 1.6% for the distances between layers' middles, against their bulk crystals' (13 values, mostly too high; 3.4% in changes between like cases, with 67 of 67 the right way; mark met). The marks are our own, and were set beforehand.", "r²SCAN+rVV10's steps are 10% off measured ones in bilayers and 20% in thicker stacks, for BN and dichalcogenides. It puts MoS₂'s above those of WS₂, MoSe₂ and WSe₂, where the one study of all four puts it lowest.", "The LDA has no long-range dispersion. Its binding energies in an early sample of bilayers differ from r²SCAN+rVV10's by 34% (144 cases, mostly below, and 50% at worst).", "Band edges and gaps weren't checked against measurements. These methods' gaps, HSE06's included, are usually under a free layer's quasiparticle gap."], "layers": [{"layer": "MoSe₂", "structure": "trigonal prismatic (H)", "r²SCAN+rVV10": {"own_lattice_constant_A": 3.302, "strain_percent": 0.0, "size_of_its_own_step_V": 0.0}}], "each_layer_against_the_one_below": ["parallel", "antiparallel", "parallel"], "lattice_constant_A": {"r²SCAN+rVV10": 3.302, "rev-vdW-DF2": 3.294, "optB86b-vdW": 3.291, "LDA": 3.244}, "binding_energy_meV_per_A2": {"r²SCAN+rVV10": 21.84, "LDA": 13.11}, "spacings_from_the_bottom_A": {"r²SCAN+rVV10": [3.25, 3.244, 3.25], "rev-vdW-DF2": [3.156, 3.166, 3.156], "optB86b-vdW": [3.168, 3.175, 3.168], "LDA": [3.044, 3.052, 3.044]}, "potential's_step_mV": {"r²SCAN+rVV10": 0.0, "rev-vdW-DF2": 0.0, "optB86b-vdW": 0.0, "LDA": 0.0, "HSE06-D3(BJ)": 0.0}, "methods_agree_on_its_sign": "too small to tell", "polarisation_pC_per_m": {"r²SCAN+rVV10": 0.0, "rev-vdW-DF2": 0.0, "optB86b-vdW": 0.0, "LDA": 0.0, "HSE06-D3(BJ)": 0.0}, "rise_of_the_mean_potential_at_the_atoms_from_each_layer_to_the_next_mV": {"r²SCAN+rVV10": [54.5, 0.0, -54.5], "rev-vdW-DF2": [61.7, 0.0, -61.7], "rev-vdW-DF2 with spin–orbit coupling": [61.5, 0.0, -61.5], "optB86b-vdW": [58.5, 0.0, -58.5], "LDA": [78.8, 0.0, -78.8], "HSE06": [53.3, 0.0, -53.4]}, "electrons_moved_up_across_each_gap_1e12_per_cm2": {"r²SCAN+rVV10": [-1.58, 0.0, 1.58]}, "gap_eV": {"r²SCAN+rVV10": 1.122, "rev-vdW-DF2": 0.938, "rev-vdW-DF2 with spin–orbit coupling": 0.927, "optB86b-vdW": 0.963, "LDA": 0.848, "HSE06": 1.539}, "valence_and_conduction_edges_against_the_vacuum_above_eV": {"r²SCAN+rVV10": [-5.286, -4.164], "rev-vdW-DF2": [-5.287, -4.348], "rev-vdW-DF2 with spin–orbit coupling": [-5.27, -4.343], "optB86b-vdW": [-5.25, -4.287], "LDA": [-5.252, -4.404], "HSE06": [-5.483, -3.944]}, "their_places": {"r²SCAN+rVV10": ["Γ, with 12%, 38%, 38% and 12% on the layers from the bottom", "0.56 of the way from Γ to K, with 10%, 40%, 40% and 10% on the layers from the bottom"], "rev-vdW-DF2 with spin–orbit coupling": ["Γ, with 12%, 38%, 38% and 12% on the layers from the bottom", "0.56 of the way from Γ to K, with 11%, 39%, 39% and 11% on the layers from the bottom"], "HSE06": ["Γ, with 11%, 39%, 39% and 11% on the layers from the bottom", "0.56 of the way from Γ to K, with 11%, 39%, 39% and 11% on the layers from the bottom"]}, "r²SCAN+rVV10_structure": {"cell_A": [[2.8598, -1.6511, 0.0], [2.8598, 1.6511, 0.0], [0.0, 0.0, 37.0]], "fractional_positions": {"Se": "0.0000 0.0000 0.1887; 0.0000 0.0000 0.2785; 0.6667 0.6667 0.3663; 0.6667 0.6667 0.4562; 0.0000 0.0000 0.5438; 0.0000 0.0000 0.6337; 0.6667 0.6667 0.7215; 0.6667 0.6667 0.8113", "Mo": "0.3333 0.3333 0.2336; 0.0000 0.0000 0.4113; 0.6667 0.6667 0.5887; 0.3333 0.3333 0.7664"}}, "run_times": ["r²SCAN+rVV10 relaxation in VASP, 3 runs (3 atoms): 43 to 107 s each on 8 vCPUs (AMD EPYC).", "r²SCAN+rVV10 relaxation in VASP (12 atoms): 387 s on 16 vCPUs (AMD EPYC).", "r²SCAN+rVV10 single point and bands in VASP (12 atoms): 177 s on 32 vCPUs (AMD EPYC).", "rev-vdW-DF2 relaxation in VASP, 3 runs (3 to 12 atoms): 55 to 431 s each on 8 vCPUs (AMD EPYC).", "rev-vdW-DF2 single point and bands in VASP (12 atoms): 137 s on 16 vCPUs (AMD EPYC).", "rev-vdW-DF2 single point and bands with spin–orbit coupling in VASP (12 atoms): 413 s on 32 vCPUs (Intel Xeon).", "optB86b-vdW relaxation in VASP, 3 runs (3 to 12 atoms): 57 to 513 s each on 8 vCPUs (AMD EPYC, Intel Xeon).", "optB86b-vdW single point and bands in VASP (12 atoms): 192 s on 16 vCPUs (AMD EPYC).", "LDA relaxation in VASP, 3 runs (3 to 12 atoms): 30 to 285 s each on 8 vCPUs (AMD EPYC, Intel Xeon).", "LDA single point and bands in VASP (12 atoms): 119 s on 16 vCPUs (AMD EPYC).", "r²SCAN+rVV10 single points with spin in VASP (12 atoms): 987 s on 16 vCPUs (Intel Xeon).", "r²SCAN+rVV10 single points of the layers, together and alone, in VASP (12 atoms): 394 s on 16 vCPUs (AMD EPYC).", "HSE06-D3(BJ) single point in VASP (12 atoms): 726 s on 32 vCPUs (AMD EPYC)."]}